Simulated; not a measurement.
{"formula": "ErAgW2O8", "space_group": "C2/m", "property": "relaxed structure and formation energy", "method": {"name": "r²SCAN", "program": "our DFT code", "known_error": "On compounds of trivalent lanthanides with 4f in the core in our tests, it missed measured volumes by 1.5% and five formation enthalpies by 0.1 eV per atom on average. Its competing phases and elements may have used any of our builds. Put on one zero, their energies agreed within 0.13 meV per atom in nine of ten, but about one magnetic run in fifty ended in another state."}, "notes": ["A learned potential took the relaxation's first steps, and DFT finished it. No distortion of lower symmetry was looked for, except any that an order of spins or orbitals brings, so the crystal may be unstable against one.", "The values with spin–orbit coupling rest on a further run, with no atom moved. All the others leave it out. In our tests on six compounds, our DFT code and VASP differed by 0.01 eV per atom on average in the coupling's effect on the formation energy.", "The hull is built from a list of measured and predicted phases of these elements, in the same method. Most of those were relaxed by a learned potential and then loosely by DFT, which in a few left the potential's cell as it was.", "A label such as W1 counts that element's sites, in the structure's order.", "Our list of phases has no other structure of this formula, so none was compared.", "Er is calculated as trivalent, with its 4f electrons held in the core, so their moment and levels are left out. Its PAW file is pslibrary's, regenerated with an added f projector that was set by agreement with VASP.", "Holding 4f in the core leaves false steps in formation energy from one lanthanide to the next. In our tests against measurement, and relative to La₂O₃, the sesquioxides in plain r²SCAN are bound too weakly by 0.4 eV for each Pr, 0.25 for Nd and 0.1 for Sm, and too strongly by up to 0.1 for Tb to Er and 0.2 for Tm. Gd's and Lu's, with 4f in the valence, are 0.15 and 0.2 too weak on that scale. The steps are smaller in alloys. The energy above the hull mostly cancels these steps. A frozen 4f shell overstates the lanthanides' contraction. In our r²SCAN tests against measured cells, insulators' volumes were typically 2% too large with Pr or Nd and 1 to 2% too small with Dy to Tm, against 0.5% too large with Y, La or Lu.", "r²SCAN puts Cu's and Ag's filled d levels too high, so such a compound's gap is typically 0.8 to 1.5 eV too narrow, and can close.", "With spin–orbit coupling a gap in r²SCAN is usually too narrow, so it needn't be nearer the real one than the gap without.", "Its values with spin–orbit coupling are our DFT code's without it, plus the changes that VASP finds in r²SCAN, since our DFT code can't add it with our PAW files that hold 4f electrons in the core."], "values": {"formation_energy_eV_per_atom": -2.487, "energy_above_hull_meV_per_atom": 0, "band_gap_eV": 3.34, "gap_is_direct": true, "least_direct_gap_eV": 3.34, "density_g_per_cm3": 8.54, "volume_Å3_per_atom": 12.48, "magnetic_order_without_4f_moments": "none", "formation_energy_with_spin_orbit_eV_per_atom": -2.464, "band_gap_with_spin_orbit_eV": 3.22, "least_direct_gap_with_spin_orbit_eV": 3.22, "dimensions_of_bonding": 3, "is_polar": false, "nearest_neighbours_Å": {"W–O": 1.77, "Er–O": 2.27, "Ag–O": 2.32}, "neighbours": {"Ag": "8 O at 2.32 to 2.91 Å [1 more O at 3.39 Å]", "Er": "8 O at 2.27 to 2.47 Å [ErO₈ square antiprism]", "W1": "6 O (2 at 1.77, 2 at 1.89 and 2 at 2.21 Å) [WO₆ octahedron, uneven bonds, angles 72 to 106°]", "W2": "6 O at 1.78 to 2.14 Å [WO₆ octahedron, uneven bonds, angles 74 to 103°]", "O1": "1 W at 1.85 Å, 1 Ag at 2.32 Å and 2 Er at 2.47 Å", "O2": "3 W (1 at 1.99 and 2 at 2.21 Å) and 1 Ag at 2.42 Å", "O3 and O4": "1 W at 1.77 to 1.78 Å, 1 Er at 2.30 to 2.33 Å and 1 Ag at 2.67 to 2.72 Å", "O5": "2 W at 1.89 and 2.14 Å, 1 Er at 2.27 Å and 1 Ag at 2.91 Å"}, "shortest_distances_of_other_pairs_Å": {"Ag–W": 3.15, "W–W": 3.23, "Ag–Ag": 3.43, "Er–W": 3.44, "Ag–Er": 3.64}, "lowest_mixture_of_other_formulas": [{"formula": "Er2W3O12", "space_group": "C2/c", "share_of_atoms": 0.708, "formation_energy_eV_per_atom": -2.885, "structure_is_from": "the Materials Project"}, {"formula": "Ag2WO4", "space_group": "Pnnm", "share_of_atoms": 0.292, "formation_energy_eV_per_atom": -1.41, "structure_is_from": "the Materials Project"}], "energy_above_that_mixture_meV_per_atom": -32}, "measured": ["Measured at an unlisted temperature: a = 9.860 Å, b = 10.670 Å, c = 7.200 Å and β = 127.00° (Kristallografiya 21, 759, 1976; COD 1509306). The relaxed volume is 1.0% smaller. In the measured cell, the relaxed fractional coordinates put every atom within 0.06 Å of its measured place.", "Measured: volume 12.60 Å³/atom (diffraction)."], "structure": {"cell": {"a": 9.808, "b": 10.652, "c": 7.18, "beta": 126.99}, "sites": [["Ag", "4i", 0.1818, 0, 0.5169], ["Er", "4g", 0, 0.193, 0], ["W", "4h", 0, 0.3325, 0.5], ["W", "4i", 0.2938, 0, 0.0305], ["O", "4i", 0.0591, 0, 0.8686], ["O", "4i", 0.4774, 0, 0.6617], ["O", "8j", 0.0477, 0.2324, 0.3495], ["O", "8j", 0.1697, 0.3691, 0.088], ["O", "8j", 0.2266, 0.3747, 0.7537]], "relaxed_in": "r²SCAN", "before_relaxation": {"source": "a measured one from the Crystallography Open Database", "space_group": "C2/m", "cell": {"a": 9.86, "b": 10.67, "c": 7.2, "beta": 127}, "sites": [["Ag", "4i", 0.1867, 0, 0.5215], ["Er", "4g", 0, 0.1927, 0], ["W", "4h", 0, 0.3341, 0.5], ["W", "4i", 0.2928, 0, 0.0311], ["O", "4i", 0.062, 0, 0.869], ["O", "4i", 0.478, 0, 0.67], ["O", "8j", 0.044, 0.231, 0.349], ["O", "8j", 0.174, 0.369, 0.092], ["O", "8j", 0.223, 0.373, 0.751]]}}, "notes_on_the_results": {"notes": ["Through its 8 O, Ag shares faces with 2 Er, edges with 4 W, and corners with 2 Er and 4 W. Through its 8 O, Er shares faces with 2 Ag, edges with 1 Er and 2 W, and corners with 2 Ag and 6 W. Through its 6 O, W1 shares edges with 2 Ag and 3 W, and corners with 2 Ag and 4 Er. Through its 6 O, W2 shares edges with 2 Ag, 2 Er and 2 W, and corners with 2 Ag and 2 Er.", "The formation energy is relative to fcc Ag, hcp Er (taken without spin, though weak 5d moments would lower that metal by about 20 meV per atom in r²SCAN with 4f frozen), bcc W and O₂ molecules.", "The relaxed crystal is itself among the listed phases, one from the Materials Project, and the Materials Project or the COD lists a sample in its space group.", "No moments survive from a start with parallel spins.", "The band gap is direct, at a point near k = (0, 0.4, 0). The valence bands are as high at Γ, to within 0.01 eV. Here k is in the reciprocal axes of the conventional cell.", "In VASP's r²SCAN, the gap with spin–orbit coupling is 3.22 eV, against 3.34 eV without it. Its band edges weren't searched for again with spin–orbit coupling, so its gap with that may be too wide."]}, "run_times": {"relaxation_and_ground_state": ["The learned potential PET-OMat, first guess at the structure, which DFT may not use (24 atoms): 13 s on 4 vCPUs (AMD EPYC).", "Our DFT code, r²SCAN single point, 2 runs (24 atoms): 11 s (36 k-points, spin-polarised) and 12 s (150 k-points) on 16 vCPUs (AMD EPYC).", "Our DFT code, r²SCAN relaxation (24 atoms, 36 k-points, 8 steps): 14 s on 16 vCPUs (AMD EPYC).", "Our DFT code, r²SCAN single point with band energies, 2 runs (24 atoms, 36 k-points): 11 s (bands at 37 k-points) and 13 s (bands at 83 k-points) on 16 vCPUs (AMD EPYC).", "Our DFT code, r²SCAN single point with band energies (24 atoms, 36 k-points, bands at 11 k-points): 20 s on 4 vCPUs (AMD EPYC)."]}}